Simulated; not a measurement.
{"formula": "SrAl2TiO6", "space_group": "C2/c", "property": "orbital make-up of the electronic states", "method": {"name": "r²SCAN, with Löwdin's projections of the states", "program": "our DFT code", "known_error": "In our tests on 61 crystals, our DFT code and VASP agreed within 0.05 eV on a centre and 1 point on a share nine times in ten, but another choice of orbitals often changes a share by 10 to 60% of itself, and typically moves a centre by 0.1 eV, or by 0.3 for an early metal's d and 0.7 for a metal's p."}, "notes": ["Our DFT code projects the states on free atoms' orbitals, made orthogonal by Löwdin's method, and our own script averages over energy, so counts and shares are approximate.", "A shell's centre is the mean energy of the middle 80% of its filled states, over all its element's atoms, and its marks are the means around their 10% and 90% points. Its count includes its share of the bonds, so a formally empty shell has one too.", "What a shell has below the lowest energy that is counted, as in the 2s bands of N, O and F, is left out, so its count can be short.", "Energies are from the valence-band top, and states are counted down to −12 eV. A shell may have gaps between its marks, so its centre is a mean and needn't be a level. Weight in a distant band can pull a mark far out, and the centre too.", "The shares of the highest filled and the lowest empty state are means over any states that are degenerate with them. Those within 0.3 eV can differ, since a flatter band nearby can outweigh that state.", "The rest of the states lies in shells that aren't named, such as most elements' outer s, or in no orbital, as between the atoms. Most metals' empty p shells aren't projected on, so their neighbours' counts and shares take in part of that weight.", "The empty d shell of Sr is projected on for the shares, and not for the counts.", "The d shell of Sr is wide enough to take in part of the neighbours' states, so its weight in the filled states can be too high.", "The remaining notes are on the crystal's structure and ground state.", "In a wide-gap oxide of Ti, V, Nb, Ta, Mo or W, the gap in r²SCAN is typically 0 to 15% below the measured edge of absorption, by our tests."], "values": {"filled_shells": {"Al 3p": {"electrons_per_atom": 0.7, "centre_eV": -3.23, "lower_mark_eV": -4.4, "upper_mark_eV": -1.5}, "Ti 3d": {"electrons_per_atom": 2.1, "centre_eV": -2.74, "lower_mark_eV": -4.1, "upper_mark_eV": -1.2}, "O 2p": {"electrons_per_atom": 5.1, "centre_eV": -2.08, "lower_mark_eV": -4.2, "upper_mark_eV": -0.4}}, "shares_within_0.3_eV_of_the_valence_band_top_percent": {"O 2p": 95, "Sr 4d": 1, "Ti 3d": 1, "Al 3p": 1, "the rest": 2}, "shares_within_0.3_eV_of_the_conduction_band_bottom_percent": {"Ti 3d": 81, "O 2p": 14, "Sr 4d": 2, "Al 3p": 1, "the rest": 3}, "shares_of_the_highest_filled_state_percent": {"O 2p": 96, "Sr 4d": 1, "the rest": 2}, "shares_of_the_lowest_empty_state_percent": {"Ti 3d": 82, "O 2p": 11, "Sr 4d": 2, "the rest": 4}}, "structure": {"cell": {"a": 8.649, "b": 11.055, "c": 6.124, "beta": 115.66}, "sites": [["Sr", "4e", 0, 0.1077, 0.25], ["Al", "8f", 0.1263, 0.4278, 0.1646], ["Ti", "4e", 0, 0.7998, 0.25], ["O", "8f", 0.0904, 0.275, 0.0427], ["O", "8f", 0.1203, 0.4545, 0.4559], ["O", "8f", 0.1374, 0.089, 0.7014]], "relaxed_in": "r²SCAN", "starting_structure": "a calculated one from the Alexandria database"}, "ground_state": {"method": "r²SCAN", "program": "our DFT code", "energy_above_hull_meV_per_atom": 105, "magnetic_order": "none"}, "run_times": {"this_property": ["Our DFT code, r²SCAN single point with density of states, 2 runs (20 atoms, 80 k-points, 810-point k-mesh for the density of states): 33 to 34 s each on 16 vCPUs (AMD EPYC).", "Of these, the runs added for the analysis of the shells (methods run: r²SCAN) used 8.8 vCPU-minutes.", "Of these, the runs added for the analysis of the band edges (methods run: r²SCAN) used 9.1 vCPU-minutes.", "A calculation may also rest on runs that weren't added for it."]}}